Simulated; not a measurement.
{"formula": "SmBiO3", "space_group": "C2/m", "property": "refractive index and optical absorption", "method": {"name": "r²SCAN by independent particles, moved to HSE06's gap, without excitons, local fields, phonons or spin–orbit coupling", "program": "Our DFT code (and our DFT code for the ground state's spin–orbit coupling)", "known_error": "We have no test with 4f electrons held in the core, and in our tests on 54 other crystals with direct gaps over 1.2 eV, it missed the refractive index measured below the gap by 3% on average."}, "notes": ["If p, d or f levels of Bi form a band edge, spin–orbit coupling mixes them, which can shrink the spread between polarisations. The 4f electrons of Sm are held in the core, so every transition from or to them is missing, and the real crystal can absorb light below these onsets.", "The onsets share the error of HSE06's gap. In our tests on 56 compounds of Tl, Pb or Bi, HSE06 without spin–orbit coupling missed the measured gap by 0.5 eV on average, and was usually too wide.", "Coordinates of k are in the reciprocal axes of the conventional cell.", "The remaining notes are on the crystal's structure and ground state.", "Sm is calculated as trivalent, with its 4f electrons held in the core, so their moment and levels are left out. Its PAW file is pslibrary's, regenerated with an added f projector that was set by agreement with VASP.", "Sm's empty 4f level may really lie below the conduction band, and narrow the gap.", "The gap in r²SCAN is usually too narrow, unless a real 4f level lies inside it.", "With spin–orbit coupling a gap in r²SCAN is usually too narrow, so it needn't be nearer the real one than the gap without."], "values": {"refractive_index_at_long_wavelengths": 2.25, "electronic_permittivity": 5.04, "refractive_index_at_589_nm": 2.33, "refractive_index_at_589_nm_by_polarisation": {"nearly perpendicular to the bc plane": 2.28, "at 7° from c": 2.34, "along b": 2.35}, "birefringence_at_long_wavelengths": 0.058, "birefringence_at_589_nm": 0.069, "abbe_number": 21, "onset_of_direct_absorption_at_1_per_μm_eV": 3.6, "onset_above_band_gap_eV": 0.19, "onset_of_direct_absorption_at_10_per_μm_eV": 4.5, "direct_absorption_at_589_nm_per_μm": 0, "efficiency_of_an_ideal_solar_cell_0.5_μm_thick_by_direct_absorption_percent": 0.7}, "structure": {"cell": {"a": 13.699, "b": 3.762, "c": 6.808, "beta": 118.29}, "sites": [["Sm", "4i", 0.1332, 0, 0.4679], ["Bi", "4i", 0.3817, 0, 0.0469], ["O", "4i", 0.0728, 0, 0.7436], ["O", "4i", 0.2614, 0, 0.3293], ["O", "4i", 0.4382, 0, 0.7844]], "relaxed_in": "r²SCAN", "starting_structure": "a calculated one from the Alexandria database"}, "ground_state": {"method": "r²SCAN", "program": "Our DFT code, and our DFT code for spin–orbit coupling", "energy_above_hull_meV_per_atom": 0, "magnetic_order_without_4f_moments": "none"}, "notes_on_the_results": {"notes": ["Every transition is moved up by 0.72 eV, which makes the least direct gap 3.60 eV, as in HSE06. The band gap in HSE06 is 3.41 eV, and without phonons nothing is absorbed between the two.", "The transition across r²SCAN's least direct gap, at the zone-boundary point k = (0, 0, 0.5), is allowed: its Kane energy 2|p|²/m is 1.40 eV, as a mean over polarisations.", "Some polarisation reaches 1 per μm at 3.60 eV, and at 4.04 eV all of them do, a spread of 0.45 eV. The first polarisation lies at 14° from c and the last at 13° from a, 89° apart.", "Up to 11 eV, the mean ε₂, smoothed by 0.1 eV, has peaks of 6.2 at 5.7 eV and 7.4 at 6.7 eV.", "The mean indices, the absorption, its onsets and the efficiency are from n and k averaged over the three principal polarisations, whose permittivities are the eigenvalues of the complex tensor. The electronic permittivity is the mean of those eigenvalues in the static limit, and so needn't be the mean index squared.", "Spin–orbit coupling, which is left out, narrows the least direct gap by an estimated 0.30 eV, and may move the onsets by as much. A solar cell's efficiency could be far from this one. That estimate is from r²SCAN's gaps with and without the coupling, in our DFT code.", "The remaining notes are on the crystal's structure and ground state.", "The earlier builds can't add it with PAW files that hold 4f electrons in the core. The two runs' gaps are 2.43 eV with the coupling and 2.73 eV without it, and the gap that is given adds that change to the ground state's own."]}, "run_times": {"this_property": ["Our DFT code, HSE06 single point with band energies (10 atoms, 72 k-points, bands at 4 k-points): 2.0 min on 16 vCPUs (Intel Xeon).", "Our DFT code, r²SCAN single point with independent-particle optics (10 atoms, 120 k-points, 60-point k-mesh for the optics, 87 bands, k·p interpolation between the k-points): 35 s on 4 vCPUs (Intel Xeon).", "Our DFT code, r²SCAN single point with independent-particle optics (10 atoms, 120 k-points, 1 k-point for the optics, 27 empty bands): 22 s on 4 vCPUs (Intel Xeon).", "Together these used 36 vCPU-minutes."]}}